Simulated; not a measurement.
{"formula": "CaCu3Ru4O12", "space_group": "Im-3", "property": "Raman spectrum", "method": {"name": "harmonic modes at Γ, from force constants by displacements in r²SCAN", "program": "The DFT code, with our own scripts for the modes and their symmetries", "known_error": "In our tests on 8 metals, half of 23 measured Raman lines were met within 2.1%, but three were 13 to 15% off."}, "notes": ["Only a few kinds of bond are examined in naming a mode's motion, so it may also stretch others.", "The lines' areas aren't calculated.", "Scattering by magnons is left out.", "The k-points can move a metal's low modes far: in our tests a denser mesh raised one by half in one metal, and made a large imaginary one real in another.", "The remaining notes are on the crystal's structure and ground state.", "r²SCAN binds monovalent Cu in oxides too weakly against divalent Cu and the metal, by about 0.1 eV for each Cu atom in our test against measurement. So it makes Cu₂O unstable against CuO and Cu, though the real one is stable.", "Without a U, r²SCAN can turn an insulating oxide or halide with moments into a metal.", "r²SCAN can give a metal moments that are too large, or that the real one lacks, and can choose the wrong order."], "caution": "Some of these results are doubtful; see the notes after them.", "values": {"lines_allowed_by_symmetry": 8, "strongest_line_cm-1": null, "strongest_line_percent_of_area": null, "strongest_line_efficiency_1e-9_per_cm_per_sr": null, "total_efficiency_1e-9_per_cm_per_sr": null, "lines": [{"frequency_cm-1": 184, "symmetry": "Tg", "kinetic_energy_and_motion": "O 100%"}, {"frequency_cm-1": 272, "symmetry": "Eg", "kinetic_energy_and_motion": "O 100%"}, {"frequency_cm-1": 393, "symmetry": "Ag", "kinetic_energy_and_motion": "O 100%"}, {"frequency_cm-1": 442, "symmetry": "Tg", "kinetic_energy_and_motion": "O 100%; stretches Cu–O"}, {"frequency_cm-1": 485, "symmetry": "Tg", "kinetic_energy_and_motion": "O 100%; stretches Ru–O"}, {"frequency_cm-1": 487, "symmetry": "Ag", "kinetic_energy_and_motion": "O 100%; stretches Cu–O"}, {"frequency_cm-1": 537, "symmetry": "Eg", "kinetic_energy_and_motion": "O 100%; stretches Cu–O"}, {"frequency_cm-1": 583, "symmetry": "Tg", "kinetic_energy_and_motion": "O 100%; stretches Ru–O"}], "optical_modes_by_where_symmetry_allows_them": {"Raman": "2Ag + 2Eg + 4Tg", "infrared": "11Tu", "neither Raman nor infrared": "2Au + 2Eu"}}, "structure": {"cell": {"a": 7.411}, "sites": [["Ca", "2a", 0, 0, 0], ["Cu", "6b", 0, 0.5, 0.5], ["Ru", "8c", 0.25, 0.25, 0.25], ["O", "24g", 0, 0.1724, 0.3082]], "relaxed_in": "r²SCAN", "starting_structure": "a measured one from the Crystallography Open Database"}, "ground_state": {"method": "r²SCAN", "program": "dft", "energy_above_hull_meV_per_atom": 5, "magnetic_order": "ferrimagnetic"}, "notes_on_the_results": {"notes": ["In r²SCAN the crystal has no gap, so any laser would be in resonance.", "A separate calculation of its harmonic spectrum, by frozen waves, found no imaginary mode at its own wavevectors.", "The remaining notes are on the crystal's structure and ground state.", "The ground state leaves out spin–orbit coupling, which is strong on Ru, and can change or remove the moments, and with them the order and any gap."]}, "run_times": {"this_property": ["r²SCAN finite-difference Γ-point phonons with their ground state (20 atoms, 8×8×8 k-mesh, spin-polarised): 16 min on 16 vCPUs (AMD EPYC)."]}}